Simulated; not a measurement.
{"formula": "Hf3Cu4Ge4", "space_group": "Immm", "property": "electric field gradients and quadrupole couplings", "method": {"name": "r²SCAN", "program": "dft", "known_error": "In our tests on 74 crystals, 83 quadrupole couplings of various elements lay typically 10% from the measured ones, and within 25% four times in five, though small ones can be far off."}, "notes": ["The gradients are for atoms at rest. Vzz is the tensor's principal value of largest size. A coupling is the size of eQVzz/h, for the isotope's tabulated quadrupole moment Q (Stone, IAEA, INDC(NDS)-0833, 2021). A site's number counts its element's sites in the structure's order.", "Spin–orbit coupling is left out, which can move the gradients at and beside Hf. In our tests it moved some heavy elements' by next to nothing, and Bi's in Bi₂Se₃ by over half."], "structure": {"cell": {"a": 3.961, "b": 6.497, "c": 13.164}, "sites": [["Hf", "2a", 0, 0, 0], ["Hf", "4j", 0.5, 0, 0.3766], ["Cu", "8l", 0, 0.3061, 0.3279], ["Ge", "4h", 0, 0.2012, 0.5], ["Ge", "4i", 0, 0, 0.2158]], "relaxed_in": "r²SCAN", "starting_structure": "a calculated one from the Alexandria database"}, "values": {"sites": {"Hf1": {"Vzz_1e21_V_per_m2": -4.39, "asymmetry": 0.33, "isotope": "177Hf", "quadrupole_coupling_size_MHz": 358, "highest_NQR_line_MHz": 75.8}, "Hf2": {"Vzz_1e21_V_per_m2": 5.99, "asymmetry": 0.76, "isotope": "177Hf", "quadrupole_coupling_size_MHz": 488, "highest_NQR_line_MHz": 98.0}, "Cu": {"Vzz_1e21_V_per_m2": -1.44, "asymmetry": 0.45, "Vzz_axis": "towards a neighbouring Cu", "isotope": "63Cu", "quadrupole_coupling_size_MHz": 7.67, "highest_NQR_line_MHz": 3.96}, "Ge1": {"Vzz_1e21_V_per_m2": 5.32, "asymmetry": 0.22, "isotope": "73Ge", "quadrupole_coupling_size_MHz": 25.2, "highest_NQR_line_MHz": 4.18}, "Ge2": {"Vzz_1e21_V_per_m2": 7.62, "asymmetry": 0.16, "isotope": "73Ge", "quadrupole_coupling_size_MHz": 36.1, "highest_NQR_line_MHz": 6.0}}}, "ground_state": {"method": "r²SCAN", "program": "dft", "energy_above_hull_meV_per_atom": 46, "magnetic_order": "none"}, "notes_on_the_results": {"notes": ["By Löwdin's projections, Cu's d orbitals hold 9.69 electrons, and dxy + dx²−y² − (dxz + dyz)/2 − dz² is +0.01, with z along the axis of Vzz. These counts move charge from anions to cations, so they compare only between sites with like neighbours, and to about 0.03 electron. A positive imbalance makes Vzz more positive, but uneven p orbitals, which aren't counted, often outweigh it.", "At Hf1, Hf2, Ge1 and Ge2, a coarser mesh of k-points may change the gradient by up to a quarter, or by 0.04 × 10²¹ V/m² where it is small."]}, "run_times": {"this_property": ["r²SCAN single point with electric field gradients (11 atoms, 1,080 k-points): 27 s on 16 vCPUs (Intel Xeon).", "r²SCAN single point with electric field gradients (11 atoms, 540 k-points): 24 s on 4 vCPUs (AMD EPYC).", "r²SCAN single point (11 atoms, 540 k-points): 35 s on 4 vCPUs (AMD EPYC).", "Together these used 11 vCPU-minutes."]}}